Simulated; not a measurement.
{"series": "Knocking atoms off bare Ge(100), with buckled dimers (p(2×2)), then modified (added HCl: 1 in the cell, or 0.8 per nm²), along the normal", "what_changes": "the kicked atoms", "about": "These values are gathered from the members' own records, and the series may have further members that aren't given here. A pair of members is compared in the methods that have both. The methods disagree on it if two put it in opposite orders, each by more than any stated margin, and it's otherwise too close to tell if one is within that margin. Signs are counted likewise. A percentage is null where the mean size is within the margin. Agreement between methods doesn't show that they're right.", "quantities": [{"quantity": "the least kick that takes it off, in eV", "methods_and_checks": ["Molecular dynamics in r²SCAN in VASP, on few k-points, with each threshold found to within 3%. Where surfaces are compared, each has one site, chosen for its few bonds to the host, and beside a foreign atom if any is. It needn't be the easiest site. A group's atoms all get the same velocity, and the threshold for a recoil of just one of them could be quite different. A sample was searched again in other functionals. Three thresholds in r²SCAN were checked against electron-beam damage. A threshold's largest part is the energy to free an atom, which was checked by 24 elements' cohesive energies, without zero-point or spin–orbit terms. In r²SCAN those are a mean of 0.36 eV (6%) off, and the differences between elements 0.51 eV (25%), of which 94% have the right sign. The three thresholds meet the marks that were set beforehand, but those differences miss theirs, of 20%, so a comparison between elemental solids is rough."], "members": [{"member": "Cl from atom 72, with 1 bond to Ge", "r²SCAN": 3.93}, {"member": "GeCl from atom 67, with 3 bonds to Ge", "note": "After a weaker kick it comes back while moving fast sideways, and might then bounce off.", "r²SCAN": 6.54}, {"member": "H from atom 73, with 1 bond to Ge", "r²SCAN": 3.19, "PBEsol": 3.16, "RPBE": 2.95}]}, {"quantity": "the frozen removal energy, in eV", "methods_and_checks": ["In VASP, on few k-points. The energy to take the kicked atoms far away with every atom frozen, theirs and the slab's, as single points on the r²SCAN structure. The slab and the free atoms are each neutral, and each the lowest that a few starting spins led to. The other methods start from r²SCAN's electronic states, and only rVV10 has long-range dispersion. Nothing relaxes, so it's more than a desorption energy. It can't be measured."], "members": [{"member": "Cl from atom 72, with 1 bond to Ge", "r²SCAN": 3.64, "r²SCAN+rVV10": 3.72, "PBEsol": 3.89, "RPBE": 3.43, "HSE06": 3.66}, {"member": "GeCl from atom 67, with 3 bonds to Ge", "r²SCAN": 4.86, "r²SCAN+rVV10": 5.07, "PBEsol": 4.77, "RPBE": 3.84, "HSE06": 5.02}, {"member": "H from atom 73, with 1 bond to Ge", "r²SCAN": 3.14, "r²SCAN+rVV10": 3.15, "PBEsol": 3.1, "RPBE": 2.91, "HSE06": 3.12}], "agreement": {"margin": 0.1, "all methods": {"on_each_member's_sign": {"agree": 3, "disagree": 0}, "on_each_pair's_order": {"agree": 3, "disagree": 0}}, "r²SCAN+rVV10 against r²SCAN": {"on_each_member's_sign": {"agree": 3, "disagree": 0}, "on_each_pair's_order": {"agree": 3, "disagree": 0}, "mean_difference": 0.1, "mean_absolute_difference_as_percent_of_the_mean_size": 2.6, "mean_absolute_difference_in_changes_between_members_as_percent_of_their_mean_size": 11.6}, "PBEsol against r²SCAN": {"on_each_member's_sign": {"agree": 3, "disagree": 0}, "on_each_pair's_order": {"agree": 3, "disagree": 0}, "mean_difference": 0.04, "mean_absolute_difference_as_percent_of_the_mean_size": 3.3, "mean_absolute_difference_in_changes_between_members_as_percent_of_their_mean_size": 19.8}, "RPBE against r²SCAN": {"on_each_member's_sign": {"agree": 3, "disagree": 0}, "on_each_pair's_order": {"agree": 3, "disagree": 0}, "mean_difference": -0.487, "mean_absolute_difference_as_percent_of_the_mean_size": 12.5, "mean_absolute_difference_in_changes_between_members_as_percent_of_their_mean_size": 47.1}, "HSE06 against r²SCAN": {"on_each_member's_sign": {"agree": 3, "disagree": 0}, "on_each_pair's_order": {"agree": 3, "disagree": 0}, "mean_difference": 0.0533, "mean_absolute_difference_as_percent_of_the_mean_size": 1.7, "mean_absolute_difference_in_changes_between_members_as_percent_of_their_mean_size": 10.5}}}]}